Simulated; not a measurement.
{"formula": "RbNCl", "space_group": "P2_1/c", "property": "orbital make-up of the electronic states", "method": {"name": "r²SCAN+rVV10, with Löwdin's projections of the states", "program": "our DFT code", "known_error": "In our tests on 61 crystals, our DFT code and VASP agreed within 0.05 eV on a centre and 1 point on a share nine times in ten, but another choice of orbitals often changes a share by 10 to 60% of itself, and typically moves a centre by 0.1 eV, or by 0.3 for an early metal's d and 0.7 for a metal's p."}, "notes": ["Our DFT code projects the states on free atoms' orbitals, made orthogonal by Löwdin's method, and our own script averages over energy, so counts and shares are approximate.", "A shell's centre is the mean energy of the middle 80% of its filled states, over all its element's atoms, and its marks are the means around their 10% and 90% points. Its count includes its share of the bonds, so a formally empty shell has one too.", "What a shell has below the lowest energy that is counted, as in the 2s bands of N, O and F, is left out, so its count can be short.", "Energies are from the valence-band top, and states are counted down to −12 eV, or −17 for Rb 4p. A shell may have gaps between its marks, so its centre is a mean and needn't be a level. Weight in a distant band can pull a mark far out, and the centre too.", "The shares of the highest filled and the lowest empty state are means over any states that are degenerate with them. Those within 0.3 eV can differ, since a flatter band nearby can outweigh that state.", "The rest of the states lies in shells that aren't named, such as most elements' outer s, or in no orbital, as between the atoms. Most metals' empty p shells aren't projected on, so their neighbours' counts and shares take in part of that weight.", "These states are calculated without spin–orbit coupling, which would split Rb 4p.", "The remaining notes are on the crystal's structure and ground state.", "The gap in r²SCAN+rVV10 is typically 20 to 30% too narrow, by our tests."], "values": {"filled_shells": {"Rb 4p": {"electrons_per_atom": 6.0, "centre_eV": -8.37, "lower_mark_eV": -8.6, "upper_mark_eV": -8.2}, "N 2p": {"electrons_per_atom": 3.0, "centre_eV": -5.69, "lower_mark_eV": -7.5, "upper_mark_eV": -4.6}, "Cl 3p": {"electrons_per_atom": 5.8, "centre_eV": -0.29, "lower_mark_eV": -0.6, "upper_mark_eV": -0.1}}, "shares_within_0.3_eV_of_the_valence_band_top_percent": {"Cl 3p": 98, "the rest": 2}, "shares_within_0.3_eV_of_the_conduction_band_bottom_percent": {"N 2p": 94, "the rest": 5}, "shares_of_the_highest_filled_state_percent": {"Cl 3p": 98, "the rest": 2}, "shares_of_the_lowest_empty_state_percent": {"N 2p": 94, "the rest": 6}}, "structure": {"cell": {"a": 9.894, "b": 4.569, "c": 9.163, "beta": 87.69}, "sites": [["Rb", "4e", 0.1635, 0.2487, 0.3672], ["N", "4e", 0.4633, 0.0585, 0.9679], ["Cl", "4e", 0.1653, 0.7483, 0.1179]], "relaxed_in": "r²SCAN+rVV10", "starting_structure": "a calculated one from the Alexandria database"}, "ground_state": {"method": "r²SCAN+rVV10", "program": "our DFT code", "energy_above_hull_meV_per_atom": 57, "magnetic_order": "none"}, "notes_on_the_results": {"notes": ["The highest energy at which Rb 4p holds most of the states is −8.20 eV, and the next band begins 0.25 eV above that."]}, "run_times": {"this_property": ["Our DFT code, r²SCAN+rVV10 single point with density of states (12 atoms, 54 k-points, 432-point k-mesh for the density of states): 26 s on 16 vCPUs (Intel Xeon)."]}}